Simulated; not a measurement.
{"formula": "SrDy2O4", "space_group": "Pnma", "property": "lattice thermal conductivity", "of": {"temperature_K": 300}, "method": {"name": "the phonons' Boltzmann equation with three-phonon, four-phonon and isotope scattering, and wave-like tunnelling between branches, on forces from r²SCAN", "program": "Our DFT code, phono3py 4.13 and FourPhonon 1.3, with our own scripts for the force constants", "known_error": "In our test of r²SCAN near 300 K on 44 crystals that are bonded in three dimensions, it lay typically 13% above single crystals' measured values and 50% above polycrystals', and one in ten was off by a factor of 2."}, "notes": ["The crystal is taken as perfectly ordered, and any mixing of its elements on one kind of site, as in a solid solution, would usually lower the conductivity, and greatly if their masses differ widely.", "The conductivity is a mean over directions, for the perfect lattice as it is at 0 K, whether or not that survives to this temperature.", "The force constants were fitted to the forces in 50 randomly displaced supercells, with Born charges found by perturbation theory in our DFT code with r²SCAN.", "The strongest bonds set the cubic forces' share, which says little of a loosely held atom.", "The carriers' medians are weighted by the heat that each mode carries, and that of the free path needn't be the product of the other two. These medians follow whichever modes still carry the heat, so more scattering can raise them.", "The carriers' speed along a direction is only its part that way, and the figures that name no direction are of the mean.", "Branches are counted from the lowest at each wavevector.", "The phonons' mesh has 195 wavevectors, and a listed mode's share of the heat is that of all its equivalent wavevectors together. The modes nearest Γ also stand for the longer waves that the mesh misses, so their shares, and those of the lowest frequencies, depend on the mesh.", "Tunnelling between branches is in the conductivity, and is left out of the shares of the heat and of the medians.", "The 4f levels of Dy, which scatter phonons and hold heat in a real crystal, are left out.", "An element's sites are numbered in the order in which the structure lists them.", "Wavevectors q are in the reciprocal axes of the conventional cell.", "Our tests of these vibrations against measurement had no crystal with a partly filled 4f shell in the core.", "The remaining notes are on the crystal's structure and ground state.", "Dy is calculated as trivalent, with its 4f electrons held in the core, so their moment and levels are left out. Its PAW file is pslibrary's, regenerated with an added f projector that was set by agreement with VASP.", "The gap in r²SCAN is usually too narrow, but the 4f levels that are left out, above all Pr's and Tb's, can really lie inside a wide gap, and make the real one narrower still."], "values": {"conductivity_W_per_m_K": 4.5, "conductivity_by_axis_W_per_m_K": {"a": 3.0, "b": 7.5, "c": 3.0}, "isotopically_pure_conductivity_W_per_m_K": 4.5, "conductivity_in_100_nm_grains_W_per_m_K": 3.2, "conductivity_by_axis_within_one_100_nm_grain_W_per_m_K": {"a": 2.1, "b": 5.5, "c": 2.1}, "frequency_below_which_heat_is_carried_in_100_nm_grains_cm-1": {"50%": 81, "90%": 160}, "percent_of_heat_by_the_lowest_three_branches_in_100_nm_grains": 38, "lattice_thermal_diffusivity_mm2_per_s": 1.9, "isochoric_heat_capacity_MJ_per_m3_K": 2.4, "heat_carriers": {"median_free_path_nm": 25, "median_speed_km_per_s": 2.6, "median_lifetime_ps": 8.6, "percent_of_heat_capacity_that_carries_half_the_heat": 0.97}, "heat_carriers_along_the_best_direction": {"median_speed_km_per_s": 2.0, "median_lifetime_ps": 5.4, "percent_of_heat_capacity_that_carries_half_the_heat": 1.4}, "heat_carriers_along_the_worst_direction": {"median_speed_km_per_s": 1.9, "median_lifetime_ps": 15, "percent_of_heat_capacity_that_carries_half_the_heat": 0.35}, "frequency_below_which_heat_is_carried_cm-1": {"50%": 59, "90%": 144}, "percent_of_heat_by_frequency_cm-1": {"0 to 20": 4, "20 to 40": 21, "40 to 60": 26, "60 to 80": 12, "80 to 100": 10, "100 to 120": 10, "120 to 140": 7, "140 to 160": 4, "160 to 180": 2, "180 to 200": 1, "over 200": 4}, "percent_of_heat_by_branch": {"1": 17, "2": 21, "3": 14, "4": 3, "5": 6, "6": 2, "7 to 84": 38}, "modes_that_carry_the_most_heat": [{"branch": 3, "at": "q = (0, 1/13, 0)", "equivalent_wavevectors": 2, "frequency_cm-1": 45, "speed_km_per_s": 5.8, "lifetime_ps": 45, "percent_of_heat": 6.8}, {"branch": 2, "at": "q = (1/5, 1/13, 1/3)", "equivalent_wavevectors": 8, "frequency_cm-1": 42, "speed_km_per_s": 2.9, "lifetime_ps": 31, "percent_of_heat": 4.0}, {"branch": 3, "at": "q = (1/5, 1/13, 0)", "equivalent_wavevectors": 4, "frequency_cm-1": 53, "speed_km_per_s": 5.3, "lifetime_ps": 16, "percent_of_heat": 3.3}, {"branch": 2, "at": "q = (0, 1/13, 1/3)", "equivalent_wavevectors": 4, "frequency_cm-1": 38, "speed_km_per_s": 2.9, "lifetime_ps": 41, "percent_of_heat": 3.0}, {"branch": 1, "at": "q = (0, 0, 1/3)", "equivalent_wavevectors": 2, "frequency_cm-1": 26, "speed_km_per_s": 2.7, "lifetime_ps": 46, "percent_of_heat": 2.0}, {"branch": 1, "at": "q = (1/5, 0, 0)", "equivalent_wavevectors": 2, "frequency_cm-1": 18, "speed_km_per_s": 2.7, "lifetime_ps": 73, "percent_of_heat": 2.0}, {"branch": 2, "at": "q = (1/5, 0, 0)", "equivalent_wavevectors": 2, "frequency_cm-1": 19, "speed_km_per_s": 2.8, "lifetime_ps": 70, "percent_of_heat": 2.0}, {"branch": 5, "at": "q = (0, 1/13, 1/3)", "equivalent_wavevectors": 4, "frequency_cm-1": 65, "speed_km_per_s": 4.8, "lifetime_ps": 8.9, "percent_of_heat": 1.8}], "heat_capacity_weighted_anharmonic_linewidth_percent_of_frequency": 2.7, "cubic_forces_at_classical_thermal_displacements_percent_of_harmonic": 15, "four_phonon_percent_of_heat_carrying_phonons_scattering": 9, "tunnelling_percent_of_conductivity": 9}, "structure": {"cell": {"a": 10.054, "b": 3.409, "c": 11.91}, "sites": [["Sr", "4c", 0.2479, 0.25, 0.1496], ["Dy", "4c", 0.0765, 0.25, 0.8892], ["Dy", "4c", 0.0782, 0.25, 0.3883], ["O", "4c", 0.0739, 0.25, 0.5778], ["O", "4c", 0.2879, 0.25, 0.8247], ["O", "4c", 0.3738, 0.25, 0.5195], ["O", "4c", 0.4861, 0.25, 0.2836]], "relaxed_in": "r²SCAN", "starting_structure": "a calculated one from the Materials Project"}, "ground_state": {"method": "r²SCAN", "program": "our DFT code", "energy_above_hull_meV_per_atom": 0, "magnetic_order_without_4f_moments": "none"}, "notes_on_the_results": {"notes": ["The conductivity would be 10% higher without four-phonon scattering, and 1% lower in the relaxation-time approximation.", "Our own correction for the longest sound waves, which phono3py's mesh samples poorly, gives 14% of the conductivity.", "The grains' walls are taken to scatter every phonon. The conductivity in grains includes 0.42 W/(m K) of tunnelling, which was calculated again with the walls' scattering added to the modes' widths. The values by axis within one grain include tunnelling.", "Tunnelling isn't calculated again for the mean values without four-phonon scattering and with one isotope of each element, but is held at 0.42 W/(m K).", "By the fitted force constants, the lowest optical mode at Γ is 58 cm⁻¹, moving the atoms mostly along b, with 82% of its kinetic energy on Dy (82% on Dy2) and 11% on Sr; and the lowest mode of the waves that double the cell, at q = (0, 0, 1/2), is 38 cm⁻¹, moving the atoms mostly along a, with 70% of its kinetic energy on Dy (37% on Dy2 and 33% on Dy1), 18% on Sr and 12% on O. Under 40 cm⁻¹ the fit can be off by tens of cm⁻¹, and can hide a weak instability. A mode can be low because its atoms are heavy, so these shares needn't show which atom is held most loosely.", "A separate calculation of its harmonic spectrum, by frozen waves, found no imaginary mode at its own wavevectors."]}, "run_times": {"this_property": ["Drawing of randomly displaced supercells: 1 s on 4 vCPUs (AMD EPYC).", "Our DFT code, r²SCAN single point, 54 runs: from 10 s (84 atoms, 4 k-points) to 30 s (140 atoms, 4 k-points) on 16 vCPUs (AMD EPYC), summing to 14 min.", "Our DFT code, r²SCAN DFPT permittivity and Born charges with their ground state (28 atoms, 24 k-points, 160-point k-mesh for the field's response in a reduced basis): 6.8 min on 16 vCPUs (AMD EPYC).", "phono3py and FourPhonon, phonon Boltzmann transport with three-phonon scattering and randomly sampled four-phonon processes, after a fit of force constants to given forces (28 atoms, 195 three-phonon q-points): 6.8 min on 16 vCPUs (AMD EPYC).", "Together these used 7.3 vCPU-hours."]}}